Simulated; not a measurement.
{"material": "amorphous Sc₀.₆Ti₀.₄O₁.₇ on SiGe", "family": "amorphous insulators on silicon, germanium and other cubic channels", "design": {"channel": "SiGe", "host": "Sc", "guest": "Ti", "share": 0.4, "nitrogen": 0}, "what": "one periodic stack of amorphous Sc₀.₆Ti₀.₄O₁.₇ and SiGe(001), with two interfaces", "formula": "Sc28Ti19Ge44O96Si44", "method": "A stack is periodic, with two abrupt interfaces on SiGe(001), and has no native oxide, interlayer, hydrogen or fixed charge. The insulator has just enough extra anions to take the electrons of the faces' cut bonds. The channel is an unstrained, ordered cell of eight atoms, and not a random alloy. The insulator was melted and quenched between the faces by the learned potential PET-MAD, with every mass set to 25 u, under restraints that keep the channel whole, its back bonds free of anions, the anions apart and the film unpolarised. Then r²SCAN relaxed it for up to about eight steps at one k-point, with the channel's inner planes held, and lined up the two sides by the potentials at their atoms. The insulator's edges are medians over 6 cells of the glass alone, which PET-MAD quenched and r²SCAN relaxed. They are from PBE0 with 1/ε∞ of exact exchange, in one snapshot of PET-MAD's zero-point and 300 K vibrations. The channel's edges are HSE06's at r²SCAN's lattice, with the valence edge raised as spin–orbit coupling raises r²SCAN's. The code is our DFT code, but for the channel's lattice and spin–orbit shift and the glass's ε∞, which are VASP's.", "check_against_measurements": {"summary": "This method failed its check, against internal photoemission from one group on 12 channels and photoemission from seven groups on silicon. Between channels, a change in the insulator's conduction edge over the channel's valence edge was 0.68 eV off (root mean square), where 0.5 was allowed and predicting no change gives 0.70. A change of insulator was 0.69 eV off for electrons, against 0.64, and 0.87 for holes, against 0.92. Without silica, both were about twice as far off as predicting no change. Against internal photoemission, the conduction edges of insulators other than silica lay 0.5 eV too low on silicon, on average, and 0.5 eV too high on germanium. Barriers for holes were 0.7 eV too high on average, and Al₂O₃'s and HfO₂'s on silicon 0.9 to 2.3 eV too high. Nine of the alloy channels weren't compared, SiGe among them. The channel's gap, which the barrier for electrons subtracts, is unchecked, as are the density, the permittivity and the bonds.", "properties": {}}, "caveats": ["The potential feels no long-range field, and it sets where the ions near the interface end up, and so the interface's dipole. Melting eight pairs again in r²SCAN moved their mean barriers by up to 0.7 eV, and the standard errors leave that out.", "A stack has a gap if r²SCAN gives it over 0.3 eV at its one k-point. The others are averaged in, and the mean is unsound if they are the majority.", "By our own rule, a cell is partly crystallised if its cations' strongest Bragg peak is over half a perfect crystal's. Glassy ones have 0.15 to 0.4 of it, and some lie between.", "The hybrid's gaps of these glasses can miss those of real films by about 2 eV either way. Silica's is 9.9 eV against a measured 8.9 (Afanas'ev and Stesmans, 2000)."], "this_stack": {"electron_barrier_ev": 1.763, "hole_barrier_ev": 2.589, "r2scan_gap_at_one_k_point_ev": 0.124}, "mean_of_all_stacks": {"electron_barrier_ev": 1.162, "hole_barrier_ev": 3.19, "percent_with_a_gap": 60.0}, "partly_crystallised": false, "strongest_bragg_peak_of_the_cations": 0.156, "mean_atom_of_the_channel_faces": {"bonds_to_insulator_anions": 1.938, "bonds_to_insulator_cations": 0.0, "bonds_along_the_face": 0.0, "share_with_under_four_bonds": 0.125}, "largest_force_left_ev_angstrom": 0.277, "quench_ps": 13.8, "structure_from_learned_potential": {"lattice_angstrom": [[11.106, 0.0, 0.0], [0.0, 11.106, 0.0], [0.0, 0.0, 31.538]], "sites_fractional": [["Si", 0.9728, 0.971, 0.4427], ["Ge", 0.2668, 0.283, 0.4403], ["Si", 0.0239, 0.5153, 0.445], ["Ge", 0.2251, 0.7383, 0.444], ["Si", 0.5292, 0.0307, 0.446], ["Ge", 0.7407, 0.246, 0.4376], ["Si", 0.4901, 0.4775, 0.4448], ["Ge", 0.7516, 0.7787, 0.4357], ["Si", 0.1229, 0.3861, 0.3954], ["Ge", 0.3797, 0.1265, 0.4008], ["Si", 0.1137, 0.8727, 0.3972], ["Ge", 0.3843, 0.6288, 0.4021], ["Si", 0.6152, 0.3764, 0.3946], ["Ge", 0.8862, 0.1243, 0.3974], ["Si", 0.6142, 0.8919, 0.3944], ["Ge", 0.8771, 0.6219, 0.4005], ["Si", 0.0068, 0.2527, 0.3532], ["Ge", 0.2462, 0.0014, 0.3555], ["Si", 0.9986, 0.7456, 0.3529], ["Ge", 0.2533, 0.5092, 0.3534], ["Si", 0.4987, 0.2459, 0.3523], ["Ge", 0.7497, 0.0064, 0.3518], ["Si", 0.5016, 0.7517, 0.3539], ["Ge", 0.7475, 0.5021, 0.3538], ["Si", 0.1223, 0.125, 0.3081], ["Ge", 0.3778, 0.375, 0.3081], ["Si", 0.1223, 0.625, 0.3081], ["Ge", 0.3778, 0.875, 0.3081], ["Si", 0.6223, 0.125, 0.3081], ["Ge", 0.8778, 0.375, 0.3081], ["Si", 0.6223, 0.625, 0.3081], ["Ge", 0.8778, 0.875, 0.3081], ["Si", 0.0027, 0.0, 0.2641], ["Ge", 0.2472, 0.25, 0.2641], ["Si", 0.0027, 0.5, 0.2641], ["Ge", 0.2472, 0.75, 0.2641], ["Si", 0.5027, 0.0, 0.2641], ["Ge", 0.7472, 0.25, 0.2641], ["Si", 0.5027, 0.5, 0.2641], ["Ge", 0.7472, 0.75, 0.2641], ["Si", 0.1223, 0.375, 0.2201], ["Ge", 0.3778, 0.125, 0.2201], ["Si", 0.1223, 0.875, 0.2201], ["Ge", 0.3778, 0.625, 0.2201], ["Si", 0.6223, 0.375, 0.2201], ["Ge", 0.8778, 0.125, 0.2201], ["Si", 0.6223, 0.875, 0.2201], ["Ge", 0.8778, 0.625, 0.2201], ["Si", 0.0027, 0.25, 0.1761], ["Ge", 0.2472, 0.0, 0.1761], ["Si", 0.0027, 0.75, 0.1761], ["Ge", 0.2472, 0.5, 0.1761], ["Si", 0.5027, 0.25, 0.1761], ["Ge", 0.7472, 0.0, 0.1761], ["Si", 0.5027, 0.75, 0.1761], ["Ge", 0.7472, 0.5, 0.1761], ["Si", 0.1223, 0.125, 0.1321], ["Ge", 0.3778, 0.375, 0.1321], ["Si", 0.1223, 0.625, 0.1321], ["Ge", 0.3778, 0.875, 0.1321], ["Si", 0.6223, 0.125, 0.1321], ["Ge", 0.8778, 0.375, 0.1321], ["Si", 0.6223, 0.625, 0.1321], ["Ge", 0.8778, 0.875, 0.1321], ["Si", 0.0054, 0.9959, 0.0893], ["Ge", 0.2537, 0.2476, 0.0878], ["Si", 0.0038, 0.5019, 0.0856], ["Ge", 0.2469, 0.7503, 0.0869], ["Si", 0.5047, 0.9972, 0.0876], ["Ge", 0.7518, 0.2488, 0.0876], ["Si", 0.5062, 0.4962, 0.0898], ["Ge", 0.7595, 0.7461, 0.0845], ["Si", 0.135, 0.3806, 0.0451], ["Ge", 0.387, 0.1253, 0.0425], ["Si", 0.1036, 0.8609, 0.0442], ["Ge", 0.382, 0.6149, 0.0467], ["Si", 0.6226, 0.3733, 0.0449], ["Ge", 0.8877, 0.1249, 0.0455], ["Si", 0.6277, 0.8724, 0.0439], ["Ge", 0.9001, 0.6318, 0.0328], ["Si", 0.0317, 0.2357, 0.0046], ["Ge", 0.2201, 0.0138, 0.0081], ["Si", 0.0462, 0.6626, 0.9689], ["Ge", 0.273, 0.4872, 0.9949], ["Si", 0.5362, 0.2278, 0.9981], ["Ge", 0.7451, 0.0136, 0.0012], ["Si", 0.5191, 0.7278, 0.0042], ["Ge", 0.725, 0.5185, 0.9979], ["Sc", 0.9055, 0.2308, 0.7497], ["O", 0.4166, 0.3183, 0.7033], ["O", 0.5698, 0.5234, 0.4841], ["O", 0.5253, 0.9613, 0.6829], ["O", 0.7921, 0.2435, 0.5972], ["O", 0.0439, 0.0289, 0.7459], ["O", 0.5141, 0.9852, 0.8098], ["O", 0.6044, 0.9367, 0.5915], ["Sc", 0.8614, 0.9291, 0.7615], ["O", 0.8641, 0.7907, 0.8787], ["O", 0.3594, 0.6477, 0.9026], ["Ti", 0.7659, 0.6773, 0.8377], ["O", 0.6369, 0.5128, 0.7101], ["Sc", 0.0226, 0.6868, 0.8731], ["O", 0.0554, 0.6689, 0.6689], ["O", 0.2217, 0.0292, 0.8265], ["O", 0.1843, 0.6337, 0.9843], ["Sc", 0.6556, 0.6924, 0.7259], ["Sc", 0.2673, 0.6372, 0.6697], ["Sc", 0.1559, 0.8801, 0.7287], ["Ti", 0.679, 0.364, 0.592], ["O", 0.6372, 0.1274, 0.986], ["O", 0.6347, 0.1303, 0.4531], ["O", 0.5235, 0.3983, 0.5673], ["Sc", 0.5527, 0.1539, 0.6824], ["Ti", 0.9958, 0.0173, 0.5441], ["O", 0.7886, 0.3475, 0.718], ["O", 0.6275, 0.7432, 0.6561], ["O", 0.759, 0.4446, 0.546], ["O", 0.8002, 0.0998, 0.7717], ["O", 0.0215, 0.3976, 0.5735], ["Ti", 0.8073, 0.467, 0.678], ["Sc", 0.7649, 0.6805, 0.6128], ["Sc", 0.456, 0.9477, 0.7438], ["Ti", 0.0071, 0.6439, 0.726], ["Ti", 0.8697, 0.9492, 0.9], ["O", 0.5807, 0.8413, 0.883], ["O", 0.6586, 0.6137, 0.8718], ["O", 0.1591, 0.225, 0.7189], ["Ti", 0.692, 0.9008, 0.6639], ["O", 0.8101, 0.348, 0.7958], ["O", 0.839, 0.0171, 0.5605], ["O", 0.3601, 0.9027, 0.5836], ["Sc", 0.0697, 0.5296, 0.6183], ["Ti", 0.7085, 0.0693, 0.5912], ["O", 0.7404, 0.8696, 0.718], ["Sc", 0.2431, 0.7831, 0.555], ["Ti", 0.6416, 0.9269, 0.8417], ["Sc", 0.9907, 0.4304, 0.8198], ["O", 0.7429, 0.8363, 0.8065], ["O", 0.8435, 0.6137, 0.7008], ["O", 0.0265, 0.0206, 0.4865], ["O", 0.7137, 0.6046, 0.7828], ["Sc", 0.1836, 0.2825, 0.5454], ["O", 0.4287, 0.5809, 0.6305], ["Sc", 0.2534, 0.3091, 0.6706], ["Sc", 0.4632, 0.0197, 0.551], ["O", 0.9761, 0.4509, 0.4875], ["Sc", 0.453, 0.2877, 0.8961], ["O", 0.1405, 0.1945, 0.6386], ["O", 0.2007, 0.6924, 0.7304], ["O", 0.5844, 0.161, 0.568], ["O", 0.3285, 0.1587, 0.8902], ["O", 0.2552, 0.9579, 0.9575], ["O", 0.9244, 0.6175, 0.589], ["O", 0.2462, 0.7995, 0.4936], ["Sc", 0.1951, 0.0367, 0.9004], ["Ti", 0.908, 0.413, 0.9282], ["O", 0.3595, 0.3676, 0.6209], ["O", 0.9684, 0.3018, 0.9652], ["O", 0.8637, 0.881, 0.4556], ["O", 0.6378, 0.6812, 0.5687], ["O", 0.7149, 0.4966, 0.6285], ["Ti", 0.39, 0.5065, 0.5758], ["O", 0.838, 0.6334, 0.5103], ["Sc", 0.4984, 0.4576, 0.6713], ["O", 0.275, 0.8775, 0.8851], ["O", 0.0955, 0.7934, 0.8296], ["O", 0.1894, 0.4712, 0.6623], ["Ti", 0.242, 0.8509, 0.8279], ["O", 0.2949, 0.0079, 0.7122], ["Sc", 0.6443, 0.1899, 0.7943], ["O", 0.4798, 0.9848, 0.4906], ["O", 0.6134, 0.6337, 0.9785], ["O", 0.4856, 0.2952, 0.9578], ["Ti", 0.3508, 0.6723, 0.7616], ["Ti", 0.6757, 0.6261, 0.515], ["Sc", 0.1625, 0.1533, 0.7784], ["O", 0.9001, 0.5875, 0.8406], ["O", 0.3833, 0.3862, 0.459], ["O", 0.3306, 0.5193, 0.7923], ["O", 0.3905, 0.5597, 0.7162], ["O", 0.1147, 0.9353, 0.6649], ["O", 0.7559, 0.0245, 0.8655], ["Sc", 0.3996, 0.3751, 0.7635], ["Ti", 0.7104, 0.4438, 0.7648], ["O", 0.4143, 0.1339, 0.6394], ["Ti", 0.9083, 0.5045, 0.5396], ["O", 0.9822, 0.7956, 0.7466], ["O", 0.3585, 0.7913, 0.6577], ["O", 0.9885, 0.5601, 0.9375], ["O", 0.2984, 0.8609, 0.7704], ["Sc", 0.338, 0.9651, 0.6525], ["O", 0.8376, 0.839, 0.6343], ["O", 0.4992, 0.758, 0.7487], ["O", 0.5762, 0.3633, 0.7793], ["O", 0.8081, 0.9559, 0.9545], ["O", 0.4489, 0.7838, 0.9639], ["O", 0.7095, 0.0688, 0.6508], ["O", 0.1277, 0.1364, 0.987], ["O", 0.078, 0.7656, 0.9335], ["O", 0.0356, 0.2655, 0.7939], ["O", 0.3916, 0.6663, 0.5582], ["O", 0.014, 0.0166, 0.8974], ["Sc", 0.4812, 0.7542, 0.6077], ["O", 0.006, 0.5207, 0.7615], ["O", 0.9429, 0.4147, 0.6527], ["O", 0.1691, 0.6838, 0.603], ["O", 0.7552, 0.4475, 0.949], ["O", 0.5485, 0.1257, 0.7453], ["O", 0.3446, 0.1762, 0.5583], ["O", 0.3415, 0.7105, 0.8239], ["O", 0.0768, 0.8922, 0.5698], ["Sc", 0.5355, 0.6884, 0.9101], ["O", 0.1222, 0.617, 0.4571], ["Ti", 0.3008, 0.5564, 0.8522], ["O", 0.3228, 0.2337, 0.7917], ["O", 0.9381, 0.1636, 0.681], ["Sc", 0.2754, 0.779, 0.9381], ["Sc", 0.9674, 0.2588, 0.6164], ["Ti", 0.0847, 0.106, 0.6853], ["O", 0.2554, 0.4497, 0.5543], ["Ti", 0.4451, 0.2472, 0.5966], ["O", 0.3821, 0.4285, 0.871], ["O", 0.1909, 0.2481, 0.4865], ["O", 0.587, 0.3037, 0.6412], ["O", 0.544, 0.205, 0.848], ["Sc", 0.3905, 0.1132, 0.8317], ["O", 0.0461, 0.1595, 0.564], ["Sc", 0.0291, 0.8075, 0.6259], ["O", 0.9315, 0.3646, 0.8775], ["O", 0.137, 0.5399, 0.8551], ["O", 0.6563, 0.7537, 0.4802]]}, "structure_after_r2scan": {"lattice_angstrom": [[11.106, 0.0, 0.0], [0.0, 11.106, 0.0], [0.0, 0.0, 31.538]], "sites_fractional": [["Si", 0.9727, 0.9617, 0.4427], ["Ge", 0.2622, 0.276, 0.4408], ["Si", 0.0207, 0.5089, 0.445], ["Ge", 0.2203, 0.7326, 0.444], ["Si", 0.5237, 0.0186, 0.4412], ["Ge", 0.7229, 0.2209, 0.4233], ["Si", 0.4847, 0.4706, 0.4426], ["Ge", 0.751, 0.7724, 0.4337], ["Si", 0.1229, 0.3816, 0.3963], ["Ge", 0.3733, 0.1228, 0.4003], ["Si", 0.1139, 0.867, 0.3971], ["Ge", 0.3814, 0.6275, 0.4031], ["Si", 0.6099, 0.3759, 0.3916], ["Ge", 0.8955, 0.1188, 0.3971], ["Si", 0.6155, 0.8831, 0.3923], ["Ge", 0.876, 0.6174, 0.4006], ["Si", 0.0073, 0.2537, 0.3524], ["Ge", 0.2437, 0.9974, 0.3545], ["Si", 0.9965, 0.7432, 0.3528], ["Ge", 0.2517, 0.5069, 0.3538], ["Si", 0.4931, 0.2405, 0.3513], ["Ge", 0.7478, 0.0045, 0.3513], ["Si", 0.4978, 0.7474, 0.3529], ["Ge", 0.7476, 0.5004, 0.3526], ["Si", 0.1223, 0.125, 0.3081], ["Ge", 0.3778, 0.375, 0.3081], ["Si", 0.1223, 0.625, 0.3081], ["Ge", 0.3778, 0.875, 0.3081], ["Si", 0.6223, 0.125, 0.3081], ["Ge", 0.8778, 0.375, 0.3081], ["Si", 0.6223, 0.625, 0.3081], ["Ge", 0.8778, 0.875, 0.3081], ["Si", 0.0027, 0.0, 0.2641], ["Ge", 0.2472, 0.25, 0.2641], ["Si", 0.0027, 0.5, 0.2641], ["Ge", 0.2472, 0.75, 0.2641], ["Si", 0.5027, 0.0, 0.2641], ["Ge", 0.7472, 0.25, 0.2641], ["Si", 0.5027, 0.5, 0.2641], ["Ge", 0.7472, 0.75, 0.2641], ["Si", 0.1223, 0.375, 0.2201], ["Ge", 0.3778, 0.125, 0.2201], ["Si", 0.1223, 0.875, 0.2201], ["Ge", 0.3778, 0.625, 0.2201], ["Si", 0.6223, 0.375, 0.2201], ["Ge", 0.8778, 0.125, 0.2201], ["Si", 0.6223, 0.875, 0.2201], ["Ge", 0.8778, 0.625, 0.2201], ["Si", 0.0027, 0.25, 0.1761], ["Ge", 0.2472, 0.0, 0.1761], ["Si", 0.0027, 0.75, 0.1761], ["Ge", 0.2472, 0.5, 0.1761], ["Si", 0.5027, 0.25, 0.1761], ["Ge", 0.7472, 0.0, 0.1761], ["Si", 0.5027, 0.75, 0.1761], ["Ge", 0.7472, 0.5, 0.1761], ["Si", 0.1223, 0.125, 0.1321], ["Ge", 0.3778, 0.375, 0.1321], ["Si", 0.1223, 0.625, 0.1321], ["Ge", 0.3778, 0.875, 0.1321], ["Si", 0.6223, 0.125, 0.1321], ["Ge", 0.8778, 0.375, 0.1321], ["Si", 0.6223, 0.625, 0.1321], ["Ge", 0.8778, 0.875, 0.1321], ["Si", 0.0026, 0.9969, 0.0886], ["Ge", 0.2558, 0.2431, 0.0884], ["Si", 0.0004, 0.5036, 0.0854], ["Ge", 0.2405, 0.7556, 0.0878], ["Si", 0.5016, 0.9975, 0.0873], ["Ge", 0.7506, 0.2489, 0.0874], ["Si", 0.5062, 0.4951, 0.0903], ["Ge", 0.758, 0.7472, 0.0838], ["Si", 0.1222, 0.3641, 0.0473], ["Ge", 0.3823, 0.1204, 0.0405], ["Si", 0.0985, 0.8582, 0.0432], ["Ge", 0.3895, 0.6283, 0.0491], ["Si", 0.6174, 0.3696, 0.0449], ["Ge", 0.8821, 0.1226, 0.0432], ["Si", 0.6216, 0.871, 0.043], ["Ge", 0.8947, 0.6275, 0.0309], ["Si", 0.0293, 0.2245, 0.0013], ["Ge", 0.2181, 0.0042, 0.0071], ["Si", 0.0374, 0.6531, 0.9674], ["Ge", 0.2537, 0.4998, 0.0115], ["Si", 0.5268, 0.2299, 0.9977], ["Ge", 0.731, 0.0144, 0.001], ["Si", 0.5207, 0.7263, 0.0005], ["Ge", 0.7228, 0.5082, 0.9992], ["Sc", 0.8786, 0.2247, 0.7501], ["O", 0.4071, 0.3175, 0.7001], ["O", 0.5694, 0.5097, 0.4816], ["O", 0.5119, 0.9513, 0.6788], ["O", 0.7756, 0.2395, 0.5969], ["O", 0.0249, 0.0227, 0.747], ["O", 0.5123, 0.9766, 0.8073], ["O", 0.5989, 0.9255, 0.5882], ["Sc", 0.8515, 0.9228, 0.7582], ["O", 0.8392, 0.7688, 0.8823], ["O", 0.3495, 0.6366, 0.896], ["Ti", 0.7358, 0.6492, 0.8455], ["O", 0.6222, 0.5194, 0.7154], ["Sc", 0.0017, 0.6717, 0.8733], ["O", 0.0413, 0.6594, 0.6699], ["O", 0.1762, 0.0305, 0.836], ["O", 0.1762, 0.6171, 0.9821], ["Sc", 0.6521, 0.6953, 0.7385], ["Sc", 0.2565, 0.626, 0.6661], ["Sc", 0.1423, 0.8753, 0.7274], ["Ti", 0.6618, 0.3571, 0.5918], ["O", 0.6284, 0.1309, 0.984], ["O", 0.6313, 0.1184, 0.4509], ["O", 0.5067, 0.3815, 0.5638], ["Sc", 0.5402, 0.1458, 0.6786], ["Ti", 0.9916, 0.0124, 0.5445], ["O", 0.7533, 0.3356, 0.7167], ["O", 0.6121, 0.733, 0.6505], ["O", 0.7477, 0.4435, 0.5478], ["O", 0.7739, 0.0904, 0.7716], ["O", 0.0138, 0.3917, 0.575], ["Ti", 0.7895, 0.4613, 0.6816], ["Sc", 0.7478, 0.667, 0.6103], ["Sc", 0.4311, 0.9424, 0.741], ["Ti", 0.994, 0.6367, 0.7268], ["Ti", 0.844, 0.9295, 0.901], ["O", 0.5878, 0.7708, 0.8669], ["O", 0.6554, 0.5571, 0.8808], ["O", 0.1692, 0.1997, 0.7179], ["Ti", 0.6771, 0.8853, 0.6604], ["O", 0.8091, 0.3629, 0.7919], ["O", 0.8346, 0.0115, 0.56], ["O", 0.357, 0.8864, 0.5794], ["Sc", 0.0514, 0.5214, 0.6209], ["Ti", 0.6984, 0.0587, 0.5893], ["O", 0.7291, 0.8602, 0.7149], ["Sc", 0.2279, 0.7727, 0.5548], ["Ti", 0.6352, 0.893, 0.8338], ["Sc", 0.9764, 0.4235, 0.8176], ["O", 0.735, 0.8141, 0.7964], ["O", 0.8307, 0.6026, 0.709], ["O", 0.0233, 0.0126, 0.4868], ["O", 0.6719, 0.586, 0.7914], ["Sc", 0.1812, 0.2766, 0.5463], ["O", 0.4117, 0.5514, 0.6258], ["Sc", 0.246, 0.292, 0.666], ["Sc", 0.46, 0.0016, 0.5457], ["O", 0.9706, 0.4431, 0.4871], ["Sc", 0.4309, 0.2742, 0.8961], ["O", 0.1146, 0.1862, 0.6387], ["O", 0.2029, 0.697, 0.7288], ["O", 0.5738, 0.1467, 0.565], ["O", 0.3054, 0.1472, 0.8941], ["O", 0.2475, 0.9422, 0.9564], ["O", 0.9107, 0.6079, 0.5884], ["O", 0.2352, 0.7969, 0.4936], ["Sc", 0.1681, 0.0298, 0.9032], ["Ti", 0.8995, 0.4033, 0.9271], ["O", 0.3046, 0.3355, 0.6027], ["O", 0.9754, 0.2938, 0.961], ["O", 0.8588, 0.8775, 0.4542], ["O", 0.6249, 0.6683, 0.5652], ["O", 0.6918, 0.4885, 0.6324], ["Ti", 0.3686, 0.4884, 0.5682], ["O", 0.8335, 0.6236, 0.5083], ["Sc", 0.498, 0.4605, 0.6721], ["O", 0.2795, 0.8795, 0.8811], ["O", 0.0676, 0.792, 0.8337], ["O", 0.1807, 0.4561, 0.6603], ["Ti", 0.214, 0.8466, 0.828], ["O", 0.2818, 0.9733, 0.7023], ["Sc", 0.6061, 0.1499, 0.7944], ["O", 0.4766, 0.9679, 0.4852], ["O", 0.6116, 0.6239, 0.978], ["O", 0.4707, 0.2966, 0.9575], ["Ti", 0.3429, 0.6475, 0.7576], ["Ti", 0.67, 0.6155, 0.5121], ["Sc", 0.1411, 0.1353, 0.7816], ["O", 0.881, 0.5789, 0.8385], ["O", 0.3821, 0.3767, 0.457], ["O", 0.333, 0.4956, 0.7883], ["O", 0.3811, 0.5579, 0.71], ["O", 0.0686, 0.9296, 0.6676], ["O", 0.7324, 0.9946, 0.8618], ["Sc", 0.3834, 0.3338, 0.7634], ["Ti", 0.6812, 0.4306, 0.7667], ["O", 0.3952, 0.1318, 0.6383], ["Ti", 0.8993, 0.498, 0.5393], ["O", 0.9737, 0.7892, 0.747], ["O", 0.3511, 0.7713, 0.6504], ["O", 0.978, 0.5535, 0.9348], ["O", 0.2696, 0.9072, 0.7759], ["Sc", 0.3501, 0.9484, 0.6459], ["O", 0.8224, 0.8245, 0.6319], ["O", 0.4798, 0.7544, 0.7499], ["O", 0.5599, 0.3307, 0.7806], ["O", 0.777, 0.9445, 0.9535], ["O", 0.4476, 0.7667, 0.9581], ["O", 0.6964, 0.0579, 0.6485], ["O", 0.1256, 0.1256, 0.9836], ["O", 0.0761, 0.7535, 0.9317], ["O", 0.0195, 0.259, 0.7901], ["O", 0.375, 0.6504, 0.5545], ["O", 0.9858, 0.9978, 0.9007], ["Sc", 0.4688, 0.7287, 0.6031], ["O", 0.0172, 0.5154, 0.7613], ["O", 0.922, 0.4111, 0.6541], ["O", 0.1544, 0.6692, 0.6026], ["O", 0.751, 0.4295, 0.9515], ["O", 0.5178, 0.1126, 0.7405], ["O", 0.3406, 0.1474, 0.5528], ["O", 0.2992, 0.6997, 0.8158], ["O", 0.0694, 0.8863, 0.5715], ["Sc", 0.525, 0.651, 0.9093], ["O", 0.1174, 0.6121, 0.4566], ["Ti", 0.2846, 0.5429, 0.8475], ["O", 0.3123, 0.1949, 0.7932], ["O", 0.922, 0.1699, 0.6862], ["Sc", 0.2714, 0.7728, 0.9328], ["Sc", 0.9529, 0.2552, 0.6156], ["Ti", 0.0658, 0.1001, 0.6863], ["O", 0.2446, 0.4468, 0.5374], ["Ti", 0.4286, 0.2316, 0.5907], ["O", 0.3599, 0.4125, 0.8678], ["O", 0.1884, 0.2354, 0.4868], ["O", 0.5627, 0.2975, 0.6374], ["O", 0.5131, 0.1815, 0.85], ["Sc", 0.3634, 0.0786, 0.8383], ["O", 0.037, 0.1567, 0.563], ["Sc", 0.011, 0.801, 0.6264], ["O", 0.916, 0.3581, 0.8757], ["O", 0.1223, 0.53, 0.8521], ["O", 0.6533, 0.7425, 0.4771]]}, "definitions": "The barrier for holes is the channel's valence edge less the insulator's, and that for electrons is the insulator's conduction edge less the channel's. By our own rule, the glass's valence edge passes over one filled level for every 20 anions, which in oxides usually puts it 0.2 to 0.7 eV under the highest, and with nitrogen can put it further. Its conduction edge passes over up to as many empty levels that are spread over fewer than ten atoms.", "run_times": ["r²SCAN and HSE06 on the channel's crystal in our DFT code (8 atoms): 40 s on 16 vCPUs (AMD EPYC).", "melt, quench and vibrations of the glass with PET-MAD, 6 runs (108 atoms): 1,281 to 2,616 s each on 4 vCPUs (AMD EPYC, Intel Xeon).", "r²SCAN relaxation of the glass in our DFT code, 6 runs (108 atoms): 129 to 663 s each on 16 vCPUs (AMD EPYC, Intel Xeon).", "levels of the glass in our DFT code, once with HSE06 and twice with dielectric-dependent PBE0, 6 runs (108 atoms): 391 to 522 s each on 16 vCPUs (AMD EPYC, Intel Xeon).", "melt and quench of the insulator on the channel with PET-MAD, 10 runs (231 atoms): 591 to 1,131 s each on 16 vCPUs (AMD EPYC, Intel Xeon).", "r²SCAN relaxation of the stack in our DFT code, 10 runs (231 atoms): 208 to 783 s each on 16 vCPUs (AMD EPYC, Intel Xeon)."]}